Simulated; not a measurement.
{"formula": "Mn2Pt4Zn3", "space_group": "C2/m", "property": "magnetic ground state among collinear orders", "method": {"name": "r²SCAN", "program": "dft", "known_error": "On metals of V to Ni other than oxides and halides in our tests, it told rightly whether a magnet has a net moment or is an antiferromagnet in 82 of 96, made strong magnets' net moments 14% too large on average, and gave moments to 13 of 22 that have no magnetic order. Its competing phases and elements may have used any of our builds. Put on one zero, their energies agreed within 0.13 meV per atom in nine of ten, but about one magnetic run in fifty ended in another state."}, "notes": ["The moments are spins alone, and a site's is that within a sphere whose radius is about 0.4 of its atom's shortest bond.", "A label such as Pt1 counts that element's sites, in the structure's order.", "The values with spin–orbit coupling rest on a further run, with no atom moved and the spins started along c. All the others leave it out.", "Plain r²SCAN's moments in the antiferromagnetic metals that we tested were about right where the measured ones are large, but 1 to 2 μB too high where those are about 2 μB or less. Plain r²SCAN also gives moments, small or large, to many metals that have no magnetic order."], "caution": "Some of these results are doubtful; see the notes after them.", "values": {"magnetic_order": "antiferromagnetic", "kind_of_order_is_decided_in_this_method": true, "net_moment_μB_per_formula_unit": 0.0, "site_moments_μB": {"Mn": [3.99, -3.99], "Pt1": [0.09, -0.09]}, "with_spin_orbit": {"sizes_of_spin_moments_μB": {"Mn": 3.97}}, "without_it_on_the_same_k_points": {"sizes_of_spin_moments_μB": {"Mn": 3.99}}, "list_of_orders": [{"order": "the ground state's order (spins opposed in none of the Mn–Mn pairs at 4.00 Å, none at 4.04 Å, all at 4.54 Å, none at 4.84 Å and all at 5.94 Å)", "energy_meV_per_magnetic_atom": -44}, {"order": "spins opposed in none of the Mn–Mn pairs at 4.00 Å, all at 4.04 Å, none at 4.54 Å, none at 4.84 Å and all at 5.94 Å", "energy_meV_per_magnetic_atom": -28}, {"order": "spins opposed in none of the Mn–Mn pairs at 4.00 Å, none at 4.04 Å, all at 4.54 Å, all at 4.84 Å and none at 5.94 Å", "energy_meV_per_magnetic_atom": -25}, {"order": "spins opposed in none of the Mn–Mn pairs at 4.00 Å, all at 4.04 Å, none at 4.54 Å, all at 4.84 Å and none at 5.94 Å", "energy_meV_per_magnetic_atom": -15.3}, {"order": "spins opposed in all of the Mn–Mn pairs at 4.00 Å, none at 4.04 Å, half at 4.54 Å, half at 4.84 Å and all at 5.94 Å", "energy_meV_per_magnetic_atom": -12.9}, {"order": "parallel spins", "energy_meV_per_magnetic_atom": 0}]}, "structure": {"cell": {"a": 8.227, "b": 3.971, "c": 8.198, "beta": 103.72}, "sites": [["Mn", "4i", 0.3252, 0, 0.7789], ["Pt", "4i", 0.0148, 0, 0.331], ["Pt", "4i", 0.336, 0, 0.1118], ["Zn", "2a", 0, 0, 0], ["Zn", "4i", 0.3422, 0, 0.4454]], "relaxed_in": "r²SCAN", "starting_structure": "a calculated one from the Alexandria database"}, "ground_state": {"method": "r²SCAN", "program": "dft", "energy_above_hull_meV_per_atom": 50}, "notes_on_the_results": {"notes": ["By their coarse meshes of k-points, the list's energies can be several meV off.", "Spins are parallel out to 4.06 Å, and opposed in all of the Mn–Mn pairs at 4.56 Å and in none at 4.87 Å.", "This is the lowest state found from 12 collinear starts. The list's distances and energies, per Mn, are from rougher runs with fewer k-points, on the structure relaxed from parallel spins. With the two compared states relaxed and with the full k-points, this state lies 48 meV per Mn below parallel spins. The list leaves out further states, from −8.5 up."]}}